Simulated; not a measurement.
{"formula": "InPO4·H2O", "space_group": "P-1", "property": "relaxed structure and formation energy", "method": {"name": "r²SCAN", "program": "dft", "known_error": "On oxides and halides in our tests, it missed measured formation enthalpies by 0.07 eV per atom and volumes by 1% on average. Its competing phases and elements may have used any of our builds. Put on one zero, their energies agreed within 0.13 meV per atom in nine of ten, but about one magnetic run in fifty ended in another state."}, "notes": ["A learned potential took the relaxation's first steps, and DFT finished it. No distortion of lower symmetry was looked for, except any that an order of spins or orbitals brings, so the crystal may be unstable against one.", "The hull is built from a list of measured and predicted phases of these elements, in the same method. Most of those were relaxed by a learned potential and then loosely by DFT, which in a few left the potential's cell as it was.", "The formation energy leaves out zero-point energy, which matters with so much hydrogen.", "A label such as H1 counts that element's sites, in the structure's order.", "Our list of phases has no other structure of this formula, so none was compared.", "The gap in r²SCAN is typically 20 to 30% too narrow, by our tests."], "values": {"formation_energy_eV_per_atom": -1.863, "energy_above_hull_meV_per_atom": 0, "cohesive_energy_eV_per_atom": 4.6, "band_gap_eV": 4.35, "gap_is_direct": false, "least_direct_gap_eV": 4.47, "density_g_per_cm3": 4.07, "volume_Å3_per_atom": 10.33, "magnetic_order": "none", "dimensions_of_bonding": 3, "is_polar": false, "nearest_neighbours_Å": {"H–O": 0.98, "P–O": 1.51, "In–O": 2.08}, "neighbours": {"In": "6 O at 2.08 to 2.23 Å [InO₆ octahedron, angles 75 to 103°]", "H1 and H2": "1 O at 0.98 Å, facing 1 O at 1.73 to 1.74 Å (O–H···O 158 to 164°)", "P": "4 O (1 at 1.51, 2 at 1.54 and 1 at 1.57 Å)", "O1, O3 and O5": "1 P at 1.51 to 1.54 Å and 1 In at 2.08 to 2.14 Å (P–O–In 133 to 141°)", "O2": "1 P at 1.57 Å and 2 In at 2.21 and 2.23 Å", "O4": "2 H at 0.98 Å (109° apart) and 1 In at 2.15 Å"}, "shortest_distances_of_other_pairs_Å": {"In–In": 3.51}, "lowest_mixture_of_other_formulas": [{"formula": "InPO4·2H2O", "space_group": "P2_1/c", "share_of_atoms": 0.667, "formation_energy_eV_per_atom": -1.663, "structure_is_from": "the Materials Project"}, {"formula": "InPO4", "space_group": "Cmcm", "share_of_atoms": 0.333, "formation_energy_eV_per_atom": -2.253, "structure_is_from": "the Materials Project"}], "energy_above_that_mixture_meV_per_atom": -3}, "measured": ["Measured at an unlisted temperature: a = 5.434 Å, b = 5.551 Å, c = 6.545 Å, α = 97.59°, β = 94.56° and γ = 107.56° (Tang and Lachgar, Inorganic Chemistry, 1998; COD 9012528). The relaxed volume is 0.5% larger. In the measured cell, the relaxed fractional coordinates put every atom but H within 0.05 Å of its measured place, and every H within 0.36 Å. A measured place of H is often rough, above all where it was found with X-rays, which hardly see H and put it too near the atom that it is bonded to.", "Measured: density 4.088 g/cm³ (triclinic, calculated from X-ray cell).", "Measured: volume 10.28 Å³/atom (diffraction)."], "structure": {"cell": {"a": 5.452, "b": 5.532, "c": 6.565, "alpha": 97.46, "beta": 94.56, "gamma": 107.35}, "sites": [["In", "2i", 0.1402, 0.232, 0.2203], ["H", "2i", 0.4161, 0.8733, 0.7873], ["H", "2i", 0.407, 0.8533, 0.2529], ["P", "2i", 0.2317, 0.3762, 0.7446], ["O", "2i", 0.0842, 0.2709, 0.5307], ["O", "2i", 0.1391, 0.1605, 0.8816], ["O", "2i", 0.1715, 0.618, 0.8412], ["O", "2i", 0.4232, 0.0366, 0.2646], ["O", "2i", 0.4732, 0.5646, 0.2507]], "relaxed_in": "r²SCAN", "before_relaxation": {"source": "a calculated one from the Alexandria database", "space_group": "P-1", "cell": {"a": 5.535, "b": 5.565, "c": 6.669, "alpha": 96.98, "beta": 94.35, "gamma": 107.05}, "sites": [["In", "2i", 0.1442, 0.2317, 0.2198], ["H", "2i", 0.4115, 0.8653, 0.7842], ["H", "2i", 0.413, 0.8529, 0.2483], ["P", "2i", 0.2327, 0.3763, 0.7432], ["O", "2i", 0.0929, 0.2708, 0.5304], ["O", "2i", 0.1328, 0.1625, 0.8808], ["O", "2i", 0.1724, 0.6209, 0.8335], ["O", "2i", 0.4259, 0.0371, 0.2621], ["O", "2i", 0.474, 0.5679, 0.2453]]}}, "notes_on_the_results": {"notes": ["Through its 6 O, In shares an edge with 1 In, and corners with 5 P. Through its 4 O, P shares corners with 5 In.", "The formation energy is relative to tetragonal In, H₂ molecules, black P (measured enthalpies usually start from red P or else from white P, which lies higher) and O₂ molecules.", "The relaxed crystal is itself among the listed phases, one from the Materials Project, and the Materials Project or the COD lists a sample in its space group.", "No moments survive from a start with parallel spins.", "The band gap is indirect, from the zone-boundary point k = (0.5, 0, −0.5) to Γ. The least direct gap lies at Γ. Here k is in the reciprocal axes of the conventional cell."]}, "run_times": {"relaxation_and_ground_state": ["The learned potential PET-MAD, first guess at the structure, which DFT may not use (18 atoms): 14 s on 4 vCPUs (AMD EPYC).", "r²SCAN single point, 2 runs (18 atoms): 4 s (60 k-points, spin-polarised) and 12 s (216 k-points) on 16 vCPUs.", "r²SCAN relaxation (18 atoms, 60 k-points, 6 steps): 5 s on 16 vCPUs (AMD EPYC).", "r²SCAN single point with band energies (18 atoms, 60 k-points, bands at 195 k-points): 4 s on 16 vCPUs (AMD EPYC).", "r²SCAN single point with band energies (18 atoms, 60 k-points, bands at 14 k-points): 18 s on 4 vCPUs (Intel Xeon).", "Together these used 8.8 vCPU-minutes."]}}